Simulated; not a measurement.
{"formula": "NpP2IO8", "space_group": "P-1", "property": "band gap", "method": {"name": "HSE06, without phonons or spin–orbit coupling", "program": "dft", "known_error": "We have no test on such magnets, and in our tests on four magnetic dioxides of actinides HSE06 missed the measured gap by 0.3 eV on average."}, "notes": ["HSE06 with spin–orbit coupling isn't set up here for magnets.", "Spin–orbit coupling, which is left out, splits a partly filled f shell, and may change this gap markedly.", "Coordinates of k are in the reciprocal axes of the conventional cell.", "The remaining notes are on the crystal's structure and ground state.", "A partly filled 5f shell has several states in r²SCAN, and a calculation can end in one that is up to 0.1 eV per atom above the lowest, with another gap and another ranking of the magnetic orders. An order of the 5f electrons can distort a crystal far more here than it really does: in our tests it strained a cubic one by 3.5%.", "The ground state's moments on neptunium are the spins alone, without the orbital moments that spin–orbit coupling brings. The real moments on neptunium, and their order, may be quite different, or they may vanish.", "r²SCAN can give a metal moments that are too large, or that the real one lacks, and can choose the wrong order."], "caution": "The crystal's structure or ground state is in some doubt; see the notes after the results.", "structure": {"cell": {"a": 5.581, "b": 9.389, "c": 9.683, "alpha": 112.29, "beta": 90.56, "gamma": 93.34}, "sites": [["Np", "1a", 0, 0, 0], ["Np", "1f", 0.5, 0, 0.5], ["P", "2i", 0.0342, 0.1975, 0.7459], ["P", "2i", 0.4661, 0.8008, 0.7579], ["I", "2i", 0.2597, 0.5009, 0.2379], ["O", "2i", 0.0178, 0.3729, 0.8072], ["O", "2i", 0.0436, 0.1491, 0.8829], ["O", "2i", 0.1817, 0.8897, 0.3549], ["O", "2i", 0.2385, 0.8526, 0.8506], ["O", "2i", 0.2678, 0.156, 0.6634], ["O", "2i", 0.3124, 0.1139, 0.1436], ["O", "2i", 0.4502, 0.8419, 0.6204], ["O", "2i", 0.4683, 0.6257, 0.7108]], "relaxed_in": "r²SCAN", "starting_structure": "a calculated one from the Alexandria database"}, "values": {"band_gap_eV": 0.09, "gap_type": "direct", "valence_top_at": "zone-boundary point k = (0, 0, 0.5)", "conduction_bottom_at": "zone-boundary point k = (0, 0, 0.5)", "least_direct_gap_eV": 0.09, "band_gap_with_spin_orbit_eV": null}, "ground_state": {"method": "r²SCAN", "program": "dft", "energy_above_hull_meV_per_atom": 63, "band_gap_eV": 0.0, "magnetic_order": "ferrimagnetic", "kind_of_order_is_decided_in_this_method": false}, "notes_on_the_results": {"notes": ["Both edges belong to the minority spin.", "The valence bands are as high at the zone-boundary point k = (0.5, −0.5, 0), to within 0.01 eV.", "The remaining notes are on the crystal's structure and ground state.", "The crystal's relaxation began in space group C2/m with 12 atoms in the primitive cell, and didn't keep that symmetry.", "The magnetic order is undecided, since the lowest states are too close to rank with confidence.", "Against the structure on which the magnetic orders were first compared, the lowest one's relaxation strains the crystal by up to 1.2% and shifts atoms by up to 0.13 Å.", "The ground state's Fermi level lies about 0.1 eV below a gap of about 0.5 eV, with 1 hole between them for every 24 atoms. r²SCAN puts the filled 5f levels of neptunium too high and the empty ones too low, which can close a gap, and then makes its magnetic order unreliable. Such salts are usually insulators, so the real crystal may well have a gap."]}, "run_times": {"this_property": ["HSE06 single point with band energies, 3 runs (24 atoms, 40 k-points, spin-polarised): from 24 min (bands at 6 k-points) to 72 min (bands at 7 k-points) on 32 vCPUs (Intel Xeon), summing to 2.7 h.", "PBEsol+U single point, 2 runs (24 atoms, 8 k-points, spin-polarised): 54 s to 2.1 min each on 4 vCPUs (Intel Xeon).", "PBEsol+U search for the lowest filling of the orbitals (24 atoms, 8 k-points, spin-polarised, light settings): 5.9 min on 4 vCPUs (Intel Xeon).", "Together these used 87 vCPU-hours."]}}